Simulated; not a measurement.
{"material": "amorphous SiO₂/largely crystalline HfO₂ with an oxide layer of 75% Ta and 25% V", "family": "dipole layers between amorphous silica and largely crystalline hafnia", "design": {"dopant": "Ta", "codopant": "V", "share": 25}, "added_cations_1e14_per_cm2": {"Ta": 5.44, "V": 1.81}, "method": "Learned potentials made this structure. NEP89 quenched the two films, and PET-MAD relaxed them, and then, with every mass set to 25 u, melted the middle of the stack at 5000 K, held it at 3200 K for 4.5 ps, cooled it to 1400 K in 9 ps and then to 100 K, and relaxed it. r²SCAN at 500 eV (PAW, Γ point, dipole correction) then relaxed it for up to 12 steps, towards 0.12 eV/Å. Atoms tagged 0 stayed where the potentials put them, and those tagged 2 moved as one body. The undoped stacks' and crystalline oxides' values were calculated beforehand in the DFT code, with the same PAW files. A threshold shift is the vacuum step of a blank, which is the same stack with a layer of HfO₂, less this stack's.", "check_against_measurements": "This method missed its check: for six elements, differences between mean shifts were 0.32 V off, where 0.25 was allowed and predicting no change gives 0.44. That supports a large change's direction, and not its size. The other quantities are unchecked. No measured shift was compared for V.", "limits": "There is no silicon channel, gate metal or fixed charge, and the layer was put at the interface by hand. The potentials have no explicit long-range electrostatics. PET-MAD's energies favour large dipoles more than r²SCAN's do, so it probably exaggerates differences between layers. The slab's free faces can set its gap. The melt's height is fixed by an assumed volume for each oxide, which the added thickness mostly repeats.", "note": "This is one small glass. Its step scatters from glass to glass by 0.6 to 1.2 V, depending on the layer, so only the mean of many is a prediction. A state's shares are as the DFT code divides it among the atoms, and another division would give other shares.", "zero_of_the_shifts": "The blank only adds HfO₂ to HfO₂, which should shift nothing, yet its vacuum step lies 0.26 ± 0.05 V from that of the stack with no layer, for an unknown cause. So the zero of these shifts is unsure by about that much, and those from the blank were mostly more negative than the measured ones. This layer's mean shift is negative from the blank and positive from the stack with no layer, so the calculation doesn't show which way it moves a threshold.", "threshold_shift_of_all_cells_V": {"mean": -0.199, "standard_error": 0.051, "cells": 126, "mean_from_the_stack_with_no_layer": 0.058}, "r2SCAN": {"vacuum_step_hafnia_less_silica_eV": -1.976, "slab_gap_eV": 2.369, "highest_filled_state_shares": {"O": 0.97, "Si": 0.0, "Hf": 0.01, "Ta": 0.02, "V": 0.0}, "lowest_empty_state_shares": {"O": 0.26, "Si": 0.01, "Hf": 0.01, "Ta": 0.02, "V": 0.7}, "threshold_shift_V": 1.209, "largest_force_left_eV_per_angstrom": 0.076, "dopants": {"Ta": {"effective_coordination_number": 4.81, "oxygen_bond_angstrom": 1.93, "share_of_its_oxygens_on_Si": 0.23, "share_of_its_oxygens_on_Hf": 0.32}, "V": {"effective_coordination_number": 3.71, "oxygen_bond_angstrom": 1.723, "share_of_its_oxygens_on_Si": 0.11, "share_of_its_oxygens_on_Hf": 0.56}}, "Si_O_Si_bridges": 45, "oxygens_on_one_Si": 6, "O_O_bonds": 0}, "structure_from_the_learned_potentials": {"cell_angstrom": [10.5, 10.5, 30.0], "elements": "O Si Si O O Si Si O O Si O O O O O O Si Si O O O O O Si O O O O O Si O O Si Si Si O O O O O Si O Si O O Si O Si O O O O O O Si Si Si O Si O Si O O O O O Si Si Si O O O O O Hf O O O O O Hf O Hf O Hf O O O O Hf O O O O O Hf O Hf Hf O Hf O O Hf Hf O O O O Hf O O Hf O O Hf Hf O Hf Hf O Hf Hf O O O Hf O O O O Hf O Hf O O Hf Hf O O O O O O O Ta O Ta V O Ta Ta O O O O O O Ta V O O O O O O O O O Ta O O", "tags": "1000100101101101111100110000111110100111001011001001100111001011001001112222122121212212112222211222212112121122122112121111112121122112221111111111111111111111111111111111", "positions_angstrom": [[1.202, 3.703, 10.893], [0.858, 0.258, 6.64], [0.683, 7.931, 6.292], [0.767, 7.976, 7.922], [7.402, 2.061, 13.444], [5.648, 7.048, 6.546], [1.409, 3.101, 6.705], [5.412, 2.994, 14.72], [6.904, 7.275, 5.494], [3.813, 2.106, 12.02], [0.598, 8.294, 12.041], [8.52, 2.298, 8.167], [5.368, 2.382, 11.71], [6.388, 0.026, 12.047], [2.857, 6.079, 8.012], [3.107, 7.895, 12.46], [3.307, 6.44, 13.188], [6.757, 1.603, 12.028], [9.515, 6.583, 11.286], [2.117, 9.064, 10.1], [10.346, 3.455, 6.447], [1.143, 9.414, 5.758], [3.099, 3.382, 12.68], [9.708, 8.208, 11.217], [4.306, 6.373, 5.891], [8.108, 4.556, 6.946], [7.948, 8.412, 7.579], [8.141, 2.042, 5.694], [8.346, 8.9, 11.698], [8.05, 2.935, 9.635], [7.136, 4.278, 16.426], [4.761, 6.409, 10.022], [5.613, 6.433, 11.417], [8.178, 8.204, 5.958], [6.819, 9.212, 11.23], [1.36, 10.481, 8.163], [1.685, 6.778, 5.764], [3.001, 1.841, 10.595], [6.571, 9.405, 9.621], [2.147, 6.56, 10.429], [8.206, 0.493, 6.248], [6.148, 6.028, 7.695], [0.064, 3.801, 14.889], [6.993, 0.261, 7.343], [1.965, 5.58, 12.836], [2.008, 7.96, 11.287], [1.627, 2.932, 8.292], [8.802, 3.104, 6.771], [10.009, 9.024, 9.828], [5.395, 8.51, 7.276], [6.852, 3.969, 9.197], [8.995, 4.006, 10.48], [4.678, 5.814, 12.581], [9.749, 0.4, 6.762], [2.838, 5.842, 6.418], [2.27, 3.108, 9.802], [8.477, 5.552, 10.646], [7.03, 5.632, 11.396], [6.639, 9.308, 8.011], [1.596, 1.596, 6.072], [1.654, 4.05, 12.425], [2.412, 4.269, 6.132], [5.922, 7.983, 11.731], [7.683, 1.79, 10.691], [9.667, 7.594, 5.769], [8.064, 9.692, 5.253], [3.311, 5.855, 9.54], [0.899, 9.18, 9.013], [7.376, 5.182, 8.263], [8.33, 6.127, 9.129], [0.564, 3.384, 13.413], [3.414, 4.249, 9.707], [4.552, 6.525, 22.936], [4.222, 8.274, 24.747], [3.073, 10.025, 24.321], [7.031, 4.775, 24.7], [3.356, 1.886, 16.395], [9.475, 8.278, 24.744], [7.074, 10.028, 22.741], [5.969, 2.954, 19.231], [0.41, 1.275, 23.214], [9.955, 5.015, 17.373], [5.666, 4.774, 23.222], [8.684, 6.518, 19.017], [3.076, 3.025, 24.318], [1.779, 4.78, 24.697], [3.237, 4.742, 20.745], [7.079, 6.519, 22.739], [3.407, 6.595, 14.763], [7.321, 9.943, 20.593], [4.55, 3.025, 22.928], [4.548, 10.028, 22.936], [9.801, 6.529, 22.931], [1.777, 1.275, 24.687], [9.474, 4.78, 24.747], [2.017, 10.1, 20.645], [1.785, 6.798, 16.733], [8.33, 6.525, 24.324], [5.664, 1.277, 23.225], [9.472, 1.271, 24.742], [8.328, 3.026, 24.329], [5.924, 1.125, 21.1], [1.824, 3.029, 22.734], [2.055, 3.069, 20.632], [4.652, 4.642, 19.248], [7.08, 3.026, 22.742], [3.218, 1.37, 20.991], [9.8, 3.029, 22.938], [0.662, 1.424, 20.883], [9.821, 1.042, 19.159], [9.794, 10.025, 22.926], [7.033, 8.275, 24.692], [9.956, 4.85, 19.412], [1.824, 10.022, 22.733], [1.828, 6.525, 22.734], [7.455, 3.003, 20.618], [7.283, 6.432, 20.577], [4.219, 1.28, 24.746], [4.506, 8.448, 19.305], [3.076, 6.524, 24.322], [4.351, 8.37, 17.243], [4.661, 1.317, 19.557], [2.138, 6.552, 20.636], [8.518, 6.796, 15.937], [0.692, 4.722, 21.105], [8.46, 4.785, 20.878], [0.415, 4.779, 23.219], [8.424, 8.211, 20.935], [1.781, 8.277, 24.691], [1.256, 3.802, 18.794], [0.676, 8.264, 21.145], [8.328, 10.024, 24.323], [7.03, 1.279, 24.701], [9.903, 8.229, 19.483], [5.905, 8.258, 20.809], [4.221, 4.771, 24.741], [0.414, 8.279, 23.216], [5.662, 8.276, 23.222], [5.902, 4.834, 21.078], [6.279, 5.814, 18.787], [1.183, 3.372, 16.04], [8.617, 9.87, 19.044], [5.951, 10.298, 18.753], [3.151, 8.346, 20.832], [9.542, 0.807, 17.095], [3.681, 6.624, 16.623], [0.068, 5.438, 14.852], [7.26, 2.747, 15.324], [9.514, 9.786, 16.314], [3.78, 1.075, 13.329], [10.411, 6.473, 16.432], [6.227, 9.658, 16.854], [10.379, 9.824, 14.989], [6.495, 1.338, 16.337], [0.627, 9.902, 19.247], [3.461, 10.181, 19.151], [3.665, 6.618, 19.089], [7.783, 9.596, 15.833], [4.509, 1.38, 15.07], [2.016, 2.798, 17.465], [9.054, 2.995, 19.183], [8.417, 1.176, 20.759], [3.933, 4.879, 17.286], [0.721, 6.592, 19.243], [10.088, 8.328, 17.266], [1.245, 1.485, 17.968], [4.969, 10.062, 15.451], [3.447, 2.842, 18.909], [5.635, 6.497, 15.966], [7.09, 6.182, 16.974], [9.16, 3.08, 15.186], [6.79, 8.085, 17.72]]}, "structure_after_r2SCAN": {"cell_angstrom": [10.5, 10.5, 30.0], "elements": "O Si Si O O Si Si O O Si O O O O O O Si Si O O O O O Si O O O O O Si O O Si Si Si O O O O O Si O Si O O Si O Si O O O O O O Si Si Si O Si O Si O O O O O Si Si Si O O O O O Hf O O O O O Hf O Hf O Hf O O O O Hf O O O O O Hf O Hf Hf O Hf O O Hf Hf O O O O Hf O O Hf O O Hf Hf O Hf Hf O Hf Hf O O O Hf O O O O Hf O Hf O O Hf Hf O O O O O O O Ta O Ta V O Ta Ta O O O O O O Ta V O O O O O O O O O Ta O O", "tags": "1000100101101101111100110000111110100111001011001001100111001011001001112222122121212212112222211222212112121122122112121111112121122112221111111111111111111111111111111111", "positions_angstrom": [[1.144, 3.648, 10.822], [0.858, 0.258, 6.64], [0.683, 7.931, 6.292], [0.767, 7.976, 7.922], [7.218, 1.911, 13.452], [5.648, 7.048, 6.546], [1.409, 3.101, 6.705], [5.214, 2.861, 14.706], [6.904, 7.275, 5.494], [3.724, 2.033, 11.98], [0.568, 8.278, 12.028], [8.52, 2.298, 8.167], [5.271, 2.364, 11.681], [6.267, -0.02, 11.988], [2.857, 6.079, 8.012], [3.059, 7.838, 12.43], [3.191, 6.364, 13.12], [6.64, 1.55, 11.988], [9.446, 6.59, 11.318], [2.114, 9.054, 10.096], [10.346, 3.455, 6.447], [1.143, 9.414, 5.758], [2.964, 3.265, 12.683], [9.671, 8.209, 11.209], [4.306, 6.373, 5.891], [8.108, 4.556, 6.946], [7.948, 8.412, 7.579], [8.141, 2.042, 5.694], [8.315, 8.929, 11.679], [8.033, 2.924, 9.642], [6.881, 4.009, 16.526], [4.732, 6.387, 10.04], [5.57, 6.386, 11.44], [8.178, 8.204, 5.958], [6.776, 9.17, 11.219], [1.36, 10.481, 8.163], [1.685, 6.778, 5.764], [2.951, 1.791, 10.54], [6.547, 9.363, 9.615], [2.105, 6.541, 10.401], [8.206, 0.493, 6.248], [6.148, 6.028, 7.695], [-0.227, 3.712, 14.699], [6.993, 0.261, 7.343], [1.868, 5.488, 12.751], [1.965, 7.936, 11.259], [1.627, 2.932, 8.292], [8.802, 3.104, 6.771], [10.004, 9.024, 9.825], [5.395, 8.51, 7.276], [6.852, 3.969, 9.197], [8.962, 3.989, 10.513], [4.61, 5.767, 12.598], [9.749, 0.4, 6.762], [2.838, 5.842, 6.418], [2.258, 3.084, 9.778], [8.433, 5.533, 10.678], [6.978, 5.574, 11.421], [6.639, 9.308, 8.011], [1.596, 1.596, 6.072], [1.54, 3.957, 12.365], [2.412, 4.269, 6.132], [5.913, 7.928, 11.746], [7.611, 1.787, 10.692], [9.667, 7.594, 5.769], [8.064, 9.692, 5.253], [3.288, 5.836, 9.538], [0.899, 9.18, 9.013], [7.376, 5.182, 8.263], [8.306, 6.117, 9.161], [0.382, 3.283, 13.272], [3.396, 4.233, 9.73], [4.003, 6.289, 22.744], [3.673, 8.038, 24.555], [2.524, 9.789, 24.129], [6.482, 4.539, 24.509], [3.033, 1.732, 16.287], [8.926, 8.042, 24.552], [6.524, 9.792, 22.55], [5.434, 2.723, 19.053], [-0.139, 1.039, 23.023], [9.615, 4.857, 17.149], [5.117, 4.538, 23.031], [8.134, 6.233, 18.751], [2.527, 2.788, 24.127], [1.23, 4.544, 24.505], [2.703, 4.525, 20.558], [6.53, 6.283, 22.548], [3.131, 6.523, 14.699], [6.81, 9.73, 20.406], [4.0, 2.789, 22.736], [3.999, 9.792, 22.745], [9.252, 6.292, 22.74], [1.228, 1.039, 24.495], [8.925, 4.544, 24.556], [1.48, 9.866, 20.453], [1.371, 6.69, 16.584], [7.78, 6.289, 24.132], [5.115, 1.041, 23.034], [8.923, 1.035, 24.551], [7.779, 2.79, 24.138], [5.401, 0.897, 20.917], [1.275, 2.793, 22.543], [1.525, 2.831, 20.456], [4.127, 4.409, 19.088], [6.531, 2.79, 22.551], [2.69, 1.121, 20.821], [9.251, 2.793, 22.747], [0.132, 1.193, 20.668], [9.299, 0.839, 18.936], [9.245, 9.789, 22.734], [6.484, 8.039, 24.501], [9.458, 4.58, 19.179], [1.275, 9.786, 22.542], [1.279, 6.288, 22.543], [6.923, 2.779, 20.427], [6.762, 6.182, 20.4], [3.67, 1.044, 24.555], [3.988, 8.202, 19.201], [2.527, 6.288, 24.13], [4.01, 8.136, 17.14], [4.126, 1.071, 19.388], [1.583, 6.316, 20.449], [8.092, 6.549, 15.744], [0.155, 4.498, 20.906], [7.946, 4.555, 20.664], [-0.134, 4.543, 23.028], [7.892, 7.962, 20.683], [1.232, 8.041, 24.5], [0.694, 3.468, 18.648], [0.122, 8.054, 20.939], [7.778, 9.788, 24.131], [6.481, 1.043, 24.51], [9.38, 8.014, 19.254], [5.373, 8.043, 20.691], [3.672, 4.535, 24.55], [-0.135, 8.043, 23.024], [5.113, 8.04, 23.031], [5.384, 4.571, 20.913], [5.681, 5.69, 18.696], [0.874, 3.289, 15.868], [8.108, 9.677, 18.848], [5.455, 10.047, 18.626], [2.604, 8.102, 20.685], [8.944, 0.646, 16.866], [3.26, 6.392, 16.551], [-0.248, 5.349, 14.613], [7.008, 2.544, 15.33], [8.984, 9.596, 16.087], [3.678, 0.948, 13.225], [10.012, 6.328, 16.205], [5.772, 9.406, 16.731], [9.841, 9.633, 14.759], [6.091, 1.075, 16.233], [0.105, 9.688, 19.035], [2.945, 9.923, 18.99], [3.093, 6.413, 18.893], [7.288, 9.344, 15.605], [4.267, 1.226, 15.025], [1.601, 2.561, 17.265], [8.488, 2.767, 18.956], [7.903, 0.956, 20.56], [3.359, 4.606, 17.162], [0.177, 6.373, 19.057], [9.596, 8.164, 17.054], [0.784, 1.229, 17.615], [4.509, 9.856, 15.361], [2.918, 2.601, 18.775], [5.23, 6.123, 16.006], [6.767, 5.958, 16.924], [8.873, 3.037, 15.042], [6.461, 7.873, 17.558]]}, "run_times": ["melt and quench of 2 cells with the learned potential PET-MAD, 64 runs (172 atoms): 2,149 to 5,078 s each on 4 vCPUs (AMD EPYC, Intel Xeon).", "r²SCAN relaxation, 128 runs (172 atoms): 144 to 738 s each on 16 vCPUs (AMD EPYC, Intel Xeon).", "HSE06 single point, 4 runs (172 atoms): 580 to 1,245 s each on 16 vCPUs (AMD EPYC, Intel Xeon)."]}